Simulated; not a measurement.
{"formula": "Na3Li2ReO6", "space_group": "C2/m", "property": "spin–orbit splittings at the band edges", "method": {"name": "r²SCAN with spin–orbit coupling", "program": "dft", "known_error": "In our tests on 11 semiconductors with no atom heavier than tellurium, r²SCAN's split-off energies were typically 5% under the measured ones (in Carrier and Wei, arXiv:cond-mat/0403409), while its gaps are usually too narrow, and its spin splittings have had only one test against measurement (Sakano et al., arXiv:1205.3005)."}, "notes": ["The bands, and so the gap, were made self-consistent with spin–orbit coupling, with no atom moved.", "The crystal has an inversion, which with time reversal keeps every level twofold, so no band's spins are split.", "Coordinates of k are in the reciprocal axes of the conventional cell.", "The remaining notes are on the crystal's structure and ground state.", "The gap in r²SCAN is typically 20 to 30% too narrow, by our tests."], "structure": {"cell": {"a": 5.245, "b": 9.073, "c": 5.506, "beta": 108.42}, "sites": [["Na", "2a", 0, 0, 0], ["Na", "4g", 0, 0.3216, 0], ["Li", "4h", 0, 0.1663, 0.5], ["Re", "2d", 0, 0.5, 0.5], ["O", "4i", 0.2744, 0, 0.706], ["O", "8j", 0.2172, 0.3515, 0.705]], "relaxed_in": "r²SCAN", "starting_structure": "a calculated one, made by putting other elements into a structure from the Materials Project or the Crystallography Open Database and relaxing it with the learned potential PET-OMat"}, "values": {"r²SCAN_gap_without_the_coupling_eV": 2.7, "r²SCAN_gap_with_the_coupling_eV": 2.61, "valence_top_at": "near k = (0.33, 1, −0.17)", "conduction_bottom_at": "zone-boundary point k = (0.5, 0.5, −0.5)", "valence_spin_splitting_meV": 0, "valence_spin_splitting_coefficient_α_eV_Å": 0, "conduction_spin_splitting_meV": 0, "conduction_spin_splitting_coefficient_α_eV_Å": 0}, "ground_state": {"method": "r²SCAN", "program": "dft", "energy_above_hull_meV_per_atom": 11, "magnetic_order": "none"}, "notes_on_the_results": {"notes": ["Without the coupling, neither edge is a threefold level that lies clear of the other bands, so no split-off energy is given."]}, "run_times": {"this_property": ["r²SCAN+SOC single point with band energies (12 atoms, 84 k-points, with a search for the band edges over many further k-points): 11 s on 16 vCPUs (Intel Xeon)."]}}